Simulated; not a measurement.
{"material": "bilayer VCl₃", "family": "bilayers of layered halides, oxides and other crystals", "design": {"layer": "VCl3"}, "joint": "bilayer VCl₃", "method": "Two layers in vacuum, at 0 K, with their atoms and lattice relaxed in r²SCAN+rVV10 (PAW, 500 eV, and 700 eV for the lattice). They are also pressed up to 1.2 Å closer and relaxed again, and the lower minimum is kept. Stiffnesses are those between the layers' centres of mass, with each plane of atoms free to move as a whole, and that for shear is the mean of two directions. The parted layers keep the joint's lattice. Where a crystal has two unlike gaps that alternate, only one is calculated. Band gaps are found on a k-mesh, where any spin–orbit shift is r²SCAN's, and any shift to HSE06 is interpolated from a mesh that may be coarser. Energies and forces have no spin–orbit coupling or dipole correction. No other stacking, magnetic order or charge-density wave is sought.", "check_against_measurements": {"summary": "The gap was compared with those of 43 bulk crystals (Crystallography Open Database), 36 of them with halogens outermost. On the 40 that gave a value it was 0.02 Å too wide on average, and 0.11 Å off in a change between two of them, against 1.0 Å for predicting none. Only three had gaps under 2 Å, which came out about 0.16 Å too narrow, and without them the error is 0.09 Å against 0.46. All but one had at most 8 atoms in a layer's cell, as only half of the list does. The comparison leaves out hydroxides, which are unchecked, and five layers with pnictogens outermost that had been compared earlier, one of which was 1.1 Å wider than its bulk crystal. The stiffnesses were compared with 13 crystals' each, nearly all from a bulk crystal's elastic constants or vibrations, which needn't be a bilayer's. A change in the shear stiffness was off by a factor of 2.3, against 2.7 for predicting none, and one in the normal stiffness by a factor of 2.6, which is no better than predicting none. Without that same pnictogen the factors are 1.5 and 1.9. The work of separation is unchecked.", "properties": {"gap between the layers": {"bar": "met", "least_change_taken_as_resolved": "0.35 Å"}}, "failed": {"normal stiffness": "an error in a change of 0.96 in the logarithm, against a bar of 0.25 and 0.88 for predicting no change"}}, "start": "The layers began as they lie in a measured crystal, of space group 148 (the Crystallography Open Database's entry 1536707; Klemm and Krose, Zeitschrift für anorganische und allgemeine Chemie 253, 218, 1947). Their gap began at 3.07 Å. Once relaxed, they were pressed 1.2 Å closer and relaxed again, which led to the same energy, within 0.002 J/m².", "spins": "The spins began parallel. In one layer as it began, they lower the cell's energy by 2.54 eV. The cell's moment is 8.00 μB.", "k_mesh": [11, 11], "values": {"normal_stiffness_GPa_per_nm": 51.3, "breathing_mode_per_cm": 41.5, "breathing_mode_share_of_rigid_motion": 1.0, "shear_stiffness_GPa_per_nm": 11.3, "shear_modes_per_cm": [19.5, 19.5], "gap_between_outermost_nuclei_angstrom": 3.062, "nearest_atoms": "Cl–Cl", "nearest_distance_angstrom": 3.64, "work_of_separation_J_per_m2": 0.205, "rigid_pull_angstrom_and_J_per_m2": [[-0.3595, 0.0531], [-0.1795, 0.0107], [0.0005, 0.0], [0.1805, 0.007], [0.3605, 0.0228], [0.5405, 0.042], [0.7205, 0.0616], [0.9005, 0.08], [1.0805, 0.0964]], "one_layer_as_it_lies_in_the_joint": {"method": "HSE06 without spin–orbit coupling", "band_gap_eV": 2.63}, "bilayer": {"method": "HSE06 without spin–orbit coupling", "band_gap_eV": 2.6}}, "structure_before_relaxing": {"lattice_angstrom": [[6.012, 0.0, 0.0], [-3.006, 5.2065, 0.0], [0.0, 0.0, 22.68]], "symbols": ["V", "Cl", "Cl", "V", "Cl", "Cl", "Cl", "Cl", "V", "Cl", "Cl", "V", "Cl", "Cl", "Cl", "Cl"], "positions_angstrom": [[0.0, 0.0, 8.451], [-2.004, 3.471, 9.803], [-1.002, 5.206, 7.097], [3.006, 1.736, 8.449], [-1.002, 1.736, 7.097], [1.002, 1.736, 9.803], [1.002, 5.206, 9.803], [2.004, 3.471, 7.097], [3.006, 1.736, 14.231], [4.008, 0.0, 15.583], [-1.002, 1.735, 12.877], [0.0, 3.471, 14.229], [2.004, 3.471, 12.877], [-2.004, 3.471, 15.583], [1.002, 1.735, 15.583], [2.004, 0.0, 12.877]], "layer": [0, 0, 0, 0, 0, 0, 0, 0, 1, 1, 1, 1, 1, 1, 1, 1]}, "structure": {"lattice_angstrom": [[6.0021, 0.0, 0.0], [-3.001, 5.198, 0.0], [0.0, 0.0, 22.68]], "symbols": ["V", "Cl", "Cl", "V", "Cl", "Cl", "Cl", "Cl", "V", "Cl", "Cl", "V", "Cl", "Cl", "Cl", "Cl"], "positions_angstrom": [[0.0, 0.0, 8.464], [-2.08, 3.466, 9.809], [-1.043, 5.273, 7.114], [3.001, 1.733, 8.464], [-1.044, 1.658, 7.114], [1.039, 1.664, 9.809], [1.041, 5.266, 9.809], [2.087, 3.465, 7.114], [3.001, 1.733, 14.216], [3.915, 0.0, 15.566], [-1.039, 1.802, 12.871], [0.0, 3.465, 14.216], [1.96, 3.397, 12.871], [-1.958, 3.39, 15.566], [1.044, 1.807, 15.566], [2.08, -0.001, 12.871]], "layer": [0, 0, 0, 0, 0, 0, 0, 0, 1, 1, 1, 1, 1, 1, 1, 1]}, "run_times": ["r²SCAN+rVV10 single points, 2 runs (8 atoms): 9 to 12 s each on 16 vCPUs (AMD EPYC).", "r²SCAN+rVV10 relaxation of the lattice in the DFT code, 2 runs (16 atoms): 137 to 226 s each on 16 vCPUs (AMD EPYC).", "r²SCAN+rVV10 relaxation, 3 runs (8 to 16 atoms): 21 to 49 s each on 16 vCPUs (AMD EPYC, Intel Xeon).", "r²SCAN+rVV10 single points, 42 runs (16 atoms): 14 to 187 s each on 16 vCPUs (AMD EPYC, Intel Xeon).", "r²SCAN+rVV10 band edges, 4 runs (8 to 16 atoms): 34 to 202 s each on 16 vCPUs (AMD EPYC, Intel Xeon).", "HSE06 band edges, 2 runs (8 to 16 atoms): 940 to 1,727 s each on 16 vCPUs (AMD EPYC)."]}